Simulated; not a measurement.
{"formula": "LaAgMo2O8", "space_group": "P-3m1", "property": "relaxed structure and formation energy", "method": {"name": "r²SCAN", "program": "dft", "known_error": "On oxides and halides in our tests, it missed measured formation enthalpies by 0.07 eV per atom and volumes by 1% on average. Its competing phases and elements may have used any of our builds. Put on one zero, their energies agreed within 0.13 meV per atom in nine of ten, but about one magnetic run in fifty ended in another state."}, "notes": ["A learned potential took the relaxation's first steps, and DFT finished it. No distortion of lower symmetry was looked for, except any that an order of spins or orbitals brings, so the crystal may be unstable against one.", "The hull is built from a list of measured and predicted phases of these elements, in the same method. Most of those were relaxed by a learned potential and then loosely by DFT, which in a few left the potential's cell as it was.", "In our tests the cohesive energies of 22 transition metals missed by 0.4 eV per atom on average, and a compound carries its elements' errors in proportion.", "A label such as O1 counts that element's sites, in the structure's order.", "r²SCAN puts Cu's and Ag's filled d levels too high, so such a compound's gap is typically 0.8 to 1.5 eV too narrow, and can close."], "structure": {"cell": {"a": 6.081, "c": 6.718}, "sites": [["Ag", "1a", 0, 0, 0], ["La", "1b", 0, 0, 0.5], ["Mo", "2d", "1/3", "2/3", 0.179], ["O", "2d", "1/3", "2/3", 0.9245], ["O", "6i", 0.1724, 0.8276, 0.2655]], "relaxed_in": "r²SCAN", "before_relaxation": {"source": "a calculated one from the Alexandria database", "space_group": "P-3m1", "cell": {"a": 6.183, "c": 6.814}, "sites": [["Ag", "1a", 0, 0, 0], ["La", "1b", 0, 0, 0.5], ["Mo", "2d", "1/3", "2/3", 0.1871], ["O", "2d", "1/3", "2/3", 0.9323], ["O", "6i", 0.1719, 0.8281, 0.2726]]}}, "values": {"formation_energy_eV_per_atom": -2.253, "energy_above_hull_meV_per_atom": 100, "cohesive_energy_eV_per_atom": 5.65, "band_gap_eV": 3.55, "gap_is_direct": false, "least_direct_gap_eV": 3.56, "density_g_per_cm3": 4.37, "volume_Å3_per_atom": 17.93, "magnetic_order": "none", "dimensions_of_bonding": 3, "is_polar": false, "nearest_neighbours_Å": {"Mo–O": 1.71, "La–O": 2.4, "Ag–O": 2.55}, "neighbours": {"Ag": "6 O at 2.55 Å [AgO₆ octahedron, angles 76 to 104°]", "La": "6 O at 2.40 Å [LaO₆ octahedron, angles 82 to 98°]", "Mo": "4 O (1 at 1.71 and 3 at 1.79 Å) [MoO₄ tetrahedron]", "O1": "1 Mo at 1.71 Å", "O2": "1 Mo at 1.79 Å, 1 La at 2.40 Å and 1 Ag at 2.55 Å"}, "shortest_distances_of_other_pairs_Å": {"Ag–La": 3.36, "Ag–Mo": 3.71}, "lowest_mixture_of_other_formulas": [{"formula": "La2Mo3O12", "space_group": "C2/c", "share_of_atoms": 0.708, "formation_energy_eV_per_atom": -2.736, "structure_is_from": "the Materials Project"}, {"formula": "Ag2MoO4", "space_group": "Fd-3m", "share_of_atoms": 0.292, "formation_energy_eV_per_atom": -1.314, "structure_is_from": "the Materials Project"}], "energy_above_that_mixture_meV_per_atom": 68}, "notes_on_the_results": {"notes": ["Through its 6 O, Ag shares faces with 2 La, and corners with 6 Mo. Through its 6 O, La shares faces with 2 Ag, and corners with 6 Mo. Through its 4 O, Mo shares corners with 3 Ag and 3 La.", "The formation energy is relative to fcc Ag, double hcp La, bcc Mo and O₂ molecules.", "The crystal lies 100 meV per atom above another structure of this formula, one from Alexandria in space group I-4. That structure has a formation energy of −2.353 eV per atom and 13.9 Å³ per atom, and is listed with 12 atoms in its primitive cell. On its own mesh of k-points, that structure's gap is 2.8 eV in r²SCAN.", "No moments survive from a start with parallel spins.", "The band gap is indirect, from a point near k = (0.28, 0, 0.06) to a point near k = (0, 0.33, 0.27). The least direct gap lies at M. Here k is in the reciprocal axes of the conventional cell."]}, "run_times": {"relaxation_and_ground_state": ["The learned potential PET-MAD, first guess at the structure, which DFT may not use (12 atoms): 14 s on 4 vCPUs (AMD EPYC).", "r²SCAN single point, 2 runs (12 atoms): 11 s (180 k-points) and 12 s (4×4×4 k-mesh, spin-polarised) on 4 vCPUs (AMD EPYC).", "r²SCAN relaxation (12 atoms, 4×4×4 k-mesh, 6 steps): 15 s on 4 vCPUs (AMD EPYC).", "r²SCAN single point with band energies, 2 runs (12 atoms, 4×4×4 k-mesh, bands at 40 k-points): 12 to 13 s each on 4 vCPUs (AMD EPYC).", "Together these used 5.1 vCPU-minutes."]}}